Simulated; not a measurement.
{"formula": "MnSn2(BO3)2", "space_group": "C2/m", "property": "lattice thermal conductivity", "of": {"temperature_K": 300}, "method": {"name": "the phonons' Boltzmann equation with three-phonon, four-phonon and isotope scattering but none by spins, and wave-like tunnelling between branches, on forces from r²SCAN+U+rVV10", "program": "The DFT code, phono3py 4.13 and FourPhonon 1.3, with our own scripts for the force constants", "known_error": "In our test of r²SCAN+rVV10 near 300 K on 14 crystals of layers or chains, and none of molecules, it was typically a factor of 1.4 from the measured value, and mostly too high. None of those was a metal or a magnet, or held hydrogen."}, "notes": ["The crystal is taken as perfectly ordered, and any mixing of its elements on one kind of site, as in a solid solution, would usually lower the conductivity, and greatly if their masses differ widely.", "The conductivity is a mean over directions, for the perfect lattice as it is at 0 K, whether or not that survives to this temperature.", "The force constants were fitted to the forces in 64 randomly displaced supercells, with Born charges found by perturbation theory with PBEsol+U, on the crystal as relaxed in that, with a U of 3.9 eV on Mn.", "Across weak bonds the value is the least sure: in three layered crystals, other random supercells moved it by 11 to 24%, and the ratio of the best direction to the worst by up to 37%.", "The strongest bonds set the cubic forces' share, which says little of a loosely held atom.", "The carriers' medians are weighted by the heat that each mode carries, and that of the free path needn't be the product of the other two. These medians follow whichever modes still carry the heat, so more scattering can raise them.", "The carriers' speed along a direction is only its part that way, and the figures that name no direction are of the mean.", "Branches are counted from the lowest at each wavevector.", "The phonons' mesh has 630 wavevectors, and a listed mode's share of the heat is that of all its equivalent wavevectors together. The modes nearest Γ also stand for the longer waves that the mesh misses, so their shares, and those of the lowest frequencies, depend on the mesh.", "Tunnelling between branches is in the conductivity, and is left out of the shares of the heat and of the medians.", "An element's sites are numbered in the order in which the structure lists them.", "The heat capacity and the diffusivity too are the vibrations' alone.", "Wavevectors q are in the reciprocal axes of the conventional cell.", "The values leave out spin–orbit coupling.", "The remaining notes are on the crystal's structure and ground state.", "In our tests on oxides of divalent Mn or Ni, the gap in r²SCAN with a U was mostly too narrow, by up to 1.8 eV.", "r²SCAN+U+rVV10 can choose the wrong magnetic order, or give one to a crystal that really has none."], "caution": "The crystal's structure or ground state is in some doubt; see the notes after the results.", "structure": {"cell": {"a": 8.235, "b": 5.677, "c": 6.223, "beta": 96.29}, "sites": [["Mn", "2a", 0, 0, 0], ["Sn", "4i", 0.2966, 0, 0.6755], ["B", "4i", 0.4001, 0, 0.156], ["O", "4i", 0.2617, 0, 0.0133], ["O", "8j", -0.0186, 0.2952, 0.2271]], "relaxed_in": "r²SCAN+U+rVV10 (U = 1.7 eV on Mn)", "starting_structure": "a calculated one from the Alexandria database"}, "values": {"conductivity_W_per_m_K": 3.3, "conductivity_by_axis_W_per_m_K": {"a": 4.1, "b": 4.3, "c": 1.6}, "principal_conductivities_W_per_m_K": [1.5, 4.1, 4.3], "isotopically_pure_conductivity_W_per_m_K": 3.3, "conductivity_in_100_nm_grains_W_per_m_K": 2.5, "conductivity_by_axis_within_one_100_nm_grain_W_per_m_K": {"a": 3.1, "b": 3.2, "c": 1.1}, "frequency_below_which_heat_is_carried_in_100_nm_grains_cm-1": {"50%": 50, "90%": 188}, "percent_of_heat_by_the_lowest_three_branches_in_100_nm_grains": 72, "lattice_thermal_diffusivity_mm2_per_s": 1.5, "isochoric_heat_capacity_MJ_per_m3_K": 2.17, "heat_carriers": {"median_free_path_nm": 25, "median_speed_km_per_s": 2.0, "median_lifetime_ps": 12, "percent_of_heat_capacity_that_carries_half_the_heat": 1.2}, "heat_carriers_along_the_best_direction": {"median_speed_km_per_s": 1.8, "median_lifetime_ps": 12, "percent_of_heat_capacity_that_carries_half_the_heat": 0.68}, "heat_carriers_along_the_worst_direction": {"median_speed_km_per_s": 1.2, "median_lifetime_ps": 19, "percent_of_heat_capacity_that_carries_half_the_heat": 0.36}, "frequency_below_which_heat_is_carried_cm-1": {"50%": 43, "90%": 166}, "percent_of_heat_by_frequency_cm-1": {"0 to 25": 17, "25 to 50": 45, "50 to 75": 18, "75 to 100": 5, "100 to 125": 0, "125 to 150": 2, "150 to 175": 3, "175 to 200": 3, "200 to 225": 2, "over 225": 4}, "percent_of_heat_by_branch": {"1": 23, "2": 29, "3": 28, "4": 3, "5": 3, "6": 1, "7 to 33": 13}, "modes_that_carry_the_most_heat": [{"branch": 3, "at": "q = (0, 1/9, 1/7)", "equivalent_wavevectors": 4, "frequency_cm-1": 35, "speed_km_per_s": 4.2, "lifetime_ps": 23, "percent_of_heat": 3.7}, {"branch": 3, "at": "q = (1/5, 1/9, 0)", "equivalent_wavevectors": 4, "frequency_cm-1": 43, "speed_km_per_s": 3.9, "lifetime_ps": 23, "percent_of_heat": 3.4}, {"branch": 3, "at": "q = (0, 1/9, 0)", "equivalent_wavevectors": 2, "frequency_cm-1": 33, "speed_km_per_s": 4.6, "lifetime_ps": 31, "percent_of_heat": 3.0}, {"branch": 3, "at": "q = (1/5, 0, 0)", "equivalent_wavevectors": 2, "frequency_cm-1": 34, "speed_km_per_s": 4.1, "lifetime_ps": 22, "percent_of_heat": 2.3}, {"branch": 3, "at": "q = (1/5, 1/9, −1/7)", "equivalent_wavevectors": 4, "frequency_cm-1": 45, "speed_km_per_s": 3.5, "lifetime_ps": 18, "percent_of_heat": 1.9}, {"branch": 2, "at": "q = (1/5, 0, 0)", "equivalent_wavevectors": 2, "frequency_cm-1": 18, "speed_km_per_s": 2.3, "lifetime_ps": 58, "percent_of_heat": 1.9}, {"branch": 3, "at": "q = (1/5, 1/9, 1/7)", "equivalent_wavevectors": 4, "frequency_cm-1": 46, "speed_km_per_s": 3.5, "lifetime_ps": 17, "percent_of_heat": 1.7}, {"branch": 2, "at": "q = (0, 1/9, 0)", "equivalent_wavevectors": 2, "frequency_cm-1": 15, "speed_km_per_s": 2.2, "lifetime_ps": 75, "percent_of_heat": 1.7}], "heat_capacity_weighted_anharmonic_linewidth_percent_of_frequency": 2.8, "cubic_forces_at_classical_thermal_displacements_percent_of_harmonic": 15, "four_phonon_percent_of_heat_carrying_phonons_scattering": 7, "tunnelling_percent_of_conductivity": 6}, "ground_state": {"method": "r²SCAN+U+rVV10", "program": "dft", "energy_above_hull_meV_per_atom": 156, "magnetic_order": "antiferromagnetic"}, "notes_on_the_results": {"notes": ["The direction of the lowest principal value lies 2° from the normal to a and b.", "The forces are those of the antiferromagnetic state that was calculated, at 0 K. Its spins then have less symmetry than the crystal, so the fit averages the force constants over their domains, and misses the harmonic forces by 0.9%. Heat that the spins carry is left out, and so is their scattering of phonons. That scattering would lower the lattice's part, above all where the spins are disordered. In our test at 300 K, MnF₂, MnO and MnTe, and NiO and Fe₂O₃ with a U, came out at 0.7 to 1.4 times their measured conductivities, but Cr₂O₃ at 3.4 times.", "The conductivity would be 8% higher without four-phonon scattering, and 2% lower in the relaxation-time approximation.", "Our own correction for the longest sound waves, which phono3py's mesh samples poorly, gives 13% of the conductivity.", "The grains' walls are taken to scatter every phonon. The conductivity in grains includes 0.21 W/(m K) of tunnelling, which was calculated again with the walls' scattering added to the modes' widths. The values by axis within one grain include tunnelling.", "Tunnelling isn't calculated again for the mean values without four-phonon scattering and with one isotope of each element, but is held at 0.21 W/(m K).", "By the fitted force constants, the lowest optical mode at Γ is 79 cm⁻¹, with 89% of its kinetic energy on Sn; and the lowest mode of the waves that double the cell, at q = (0, 0, 1/2), is 32 cm⁻¹, moving the atoms mostly along b, with 49% of its kinetic energy on Sn, 28% on O (17% on O2 and 11% on O1) and 16% on Mn. Under 40 cm⁻¹ the fit can be off by tens of cm⁻¹, and can hide a weak instability. A mode can be low because its atoms are heavy, so these shares needn't show which atom is held most loosely.", "A separate calculation of its harmonic spectrum, by frozen waves, found no imaginary mode at its own wavevectors.", "The remaining notes are on the crystal's structure and ground state.", "The crystal's relaxation moved far from the starting structure."]}, "run_times": {"this_property": ["Drawing of randomly displaced supercells: 2 s on 4 vCPUs (AMD EPYC).", "r²SCAN+U+rVV10 single point, 68 runs (spin-polarised): from 14 s (66 atoms, 2×2×2 k-mesh) to 1.8 min (110 atoms, 12 k-points) on 16 vCPUs, summing to 41 min.", "PBEsol+U single point (22 atoms, 40 k-points, spin-polarised): 15 s on 4 vCPUs (Intel Xeon).", "PBEsol+U relaxation, 2 runs (22 atoms, spin-polarised): 18 s (40 k-points, 10 steps) and 22 s (140 k-points, 2 steps) on 16 vCPUs (AMD EPYC).", "PBEsol+U single point with band energies, 3 runs (22 atoms, 140 k-points, spin-polarised): from 21 s (bands at 38 k-points) to 34 s (bands at 151 k-points) on 16 vCPUs, summing to 80 s.", "PBEsol+U DFPT permittivity and Born charges with their ground state (22 atoms, 60 k-points, further k-points of its own for the field's response, spin-polarised): 86 s on 16 vCPUs (AMD EPYC).", "phono3py and FourPhonon, phonon Boltzmann transport with three-phonon scattering and randomly sampled four-phonon processes, after a fit of force constants to given forces (11 atoms, 630 three-phonon q-points): 3.8 min on 16 vCPUs (AMD EPYC).", "Together these used 13 vCPU-hours."]}}